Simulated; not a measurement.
{"material": "MoTeSe on PtTeS", "family": "stacked monolayers of transition-metal dichalcogenides", "design": {"first": "PtTeS", "second": "MoTeSe"}, "what": "The band offsets of one monolayer on another. The barrier for an electron is the second sheet's conduction edge less the first's, and for a hole the first's valence edge less the second's. Where a sheet's two faces are of different elements, the one named last faces the other sheet. A polar sheet's free structure may be given either way up. No sheet's stability was tested. Structures are Cartesian, in Å.", "method": "Each free sheet is relaxed in r²SCAN+rVV10 within its structure type, after a rough relaxation in PBEsol. Its band edges against the vacuum are HSE06's, with r²SCAN's shift by spin–orbit coupling. A slightly strained common cell, relaxed in r²SCAN+rVV10, adds the dipole that joining makes. It stands for a twisted or incommensurate stack, on which the spacing and binding depend. The sheets' mixing of states and screening of each other are left out, as are excitons, and an alloy is one ordered cell. All is in VASP, without spin polarisation.", "check_against_measurements": {"summary": "Five measured barriers for electrons, all between dichalcogenides of Mo, W or Pt, were missed by 0.07 eV on average, and the difference between two that share a sheet by 0.13 eV, against 0.29 for predicting no change. Three are differences of excitons' energies that neglect their binding, so are probably too small (Baranowski 2017, Catanzaro 2023, Zhao 2024), one is converted from a valence offset (Li 2021, with Goryca 2019's gaps), and the only one from tunnelling spectra was missed by 0.26 eV (Zhang 2025). No polar sheet, no sheet of Zr, Hf or Pd, and no gap or binding energy was checked.", "properties": {"barrier for electrons": {"bar": "missed, with only five measured junctions and four independent changes, where it asks for six of each (their error in a change was 0.13 eV, against 0.29 for predicting none)", "least_change_taken_as_resolved": "0.3 eV"}}, "failed": {"barrier for holes": "an error in a change of 1.12 eV, against a bar of 0.35 and 1.07 for predicting no change, mostly through three doubtful measurements among nine"}}, "first": {"name": "PtTeS", "formula": "PtTeS", "structure_type": "octahedra, like CdI₂", "edges_against_the_facing_vacuum_eV": {"r2SCAN": {"valence": -6.576, "conduction": -5.498}, "HSE06": {"valence": -6.78, "conduction": -5.339}, "HSE06_with_spin_orbit_shift": {"valence": -6.597, "conduction": -5.367}}, "edges_in_this_cell's_zone": ["Γ", "K"], "gap_eV": 1.23, "least_direct_gap_eV": 1.786, "vacuum_rise_from_far_to_facing_side_eV": 1.621, "before_relaxing": {"symbols": ["S", "Pt", "Te"], "cell": [[3.4463, 0.0, 0.0], [-1.72315, 2.984583, 0.0], [0.0, 0.0, 17.243592]], "positions": [[-0.0, 1.989722, 7.0], [0.0, 0.0, 8.359818], [1.72315, 0.994861, 10.243592]]}, "relaxed": {"symbols": ["S", "Pt", "Te"], "cell": [[3.755893, 0.0, 0.0], [-1.877947, 3.252699, 0.0], [0.0, 0.0, 16.6527]], "positions": [[-0.0, 2.168466, 7.0], [-0.0, 0.0, 8.208981], [1.877947, 1.084233, 9.6527]]}}, "second": {"name": "MoTeSe", "formula": "MoTeSe", "structure_type": "trigonal prisms, like MoS₂", "edges_against_the_facing_vacuum_eV": {"r2SCAN": {"valence": -5.721, "conduction": -4.343}, "HSE06": {"valence": -5.924, "conduction": -4.208}, "HSE06_with_spin_orbit_shift": {"valence": -5.808, "conduction": -4.215}}, "edges_in_this_cell's_zone": ["K", "K"], "gap_eV": 1.592, "least_direct_gap_eV": 1.592, "vacuum_rise_from_far_to_facing_side_eV": 0.82, "before_relaxing": {"symbols": ["Se", "Mo", "Te"], "cell": [[3.3536, 0.0, 0.0], [-1.6768, 2.904303, 0.0], [0.0, 0.0, 17.613473]], "positions": [[-0.0, 1.936202, 7.0], [0.0, 0.0, 8.674731], [-0.0, 1.936202, 10.613473]]}, "relaxed": {"symbols": ["Se", "Mo", "Te"], "cell": [[3.423682, 0.0, 0.0], [-1.711841, 2.964995, 0.0], [0.0, 0.0, 17.458476]], "positions": [[-0.0, 1.976664, 7.0], [-0.0, 0.0, 8.606471], [-0.0, 1.976664, 10.458476]]}}, "alignment": "type II, with electrons in PtTeS and holes in MoTeSe, 0.67 eV apart", "barriers_from_first_into_second_eV": {"electron": 0.927, "hole": -0.565}, "stack": {"principal_strains": [[0.0169, 0.0169], [-0.0161, -0.0161]], "spacing_A": 3.33, "rigid_binding_meV_per_A2": 16.73, "rise_of_second_sheet_by_the_dipole_eV": -0.225, "before_relaxing": {"symbols": ["S", "Pt", "Te", "S", "Pt", "Te", "S", "Pt", "Te", "S", "Pt", "Te", "S", "Pt", "Te", "S", "Pt", "Te", "S", "Pt", "Te", "Se", "Mo", "Te", "Se", "Mo", "Te", "Se", "Mo", "Te", "Se", "Mo", "Te", "Se", "Mo", "Te", "Se", "Mo", "Te", "Se", "Mo", "Te", "Se", "Mo", "Te", "Se", "Mo", "Te"], "cell": [[10.105481, 0.0, 0.0], [-5.052739, 8.751604, 0.0], [0.0, 0.0, 23.450176]], "positions": [[4.33092, 0.833486, 9.6527], [6.496381, 1.250229, 8.443719], [5.052741, 2.917202, 7.0], [3.609101, 4.584174, 9.6527], [5.774561, 5.000916, 8.443719], [4.330921, 6.667889, 7.0], [0.72182, 2.083715, 9.6527], [2.887281, 2.500458, 8.443719], [1.443641, 4.167431, 7.0], [2.887282, 8.334861, 9.6527], [0.0, 0.0, 8.443719], [8.661841, 1.666973, 7.0], [1e-06, 5.834403, 9.6527], [2.165461, 6.251145, 8.443719], [0.721821, 7.918118, 7.0], [7.218201, 3.333945, 9.6527], [-0.721819, 3.750687, 8.443719], [-2.165459, 5.41766, 7.0], [-3.609099, 7.084632, 9.6527], [-1.443639, 7.501374, 8.443719], [2.16546, 0.416744, 7.0], [-1.374245, 5.032002, 12.9917], [-3.058493, 6.004402, 14.598171], [-1.374245, 5.032002, 16.450176], [1.994248, 5.032002, 12.9917], [0.310001, 6.004402, 14.598171], [1.994248, 5.032002, 16.450176], [5.362742, 5.032002, 12.9917], [3.678495, 6.004402, 14.598171], [5.362742, 5.032002, 16.450176], [0.310001, 2.1148, 12.9917], [-1.374246, 3.087201, 14.598171], [0.310001, 2.1148, 16.450176], [3.678495, 2.1148, 12.9917], [1.994247, 3.087201, 14.598171], [3.678495, 2.1148, 16.450176], [7.046988, 2.1148, 12.9917], [5.362741, 3.087201, 14.598171], [7.046988, 2.1148, 16.450176], [-3.058492, 7.949203, 12.9917], [0.31, 0.17, 14.598171], [-3.058492, 7.949203, 16.450176], [0.310002, 7.949203, 12.9917], [3.678494, 0.17, 14.598171], [0.310002, 7.949203, 16.450176], [3.678496, 7.949203, 12.9917], [7.046987, 0.17, 14.598171], [3.678496, 7.949203, 16.450176]]}, "relaxed": {"symbols": ["S", "Pt", "Te", "S", "Pt", "Te", "S", "Pt", "Te", "S", "Pt", "Te", "S", "Pt", "Te", "S", "Pt", "Te", "S", "Pt", "Te", "Se", "Mo", "Te", "Se", "Mo", "Te", "Se", "Mo", "Te", "Se", "Mo", "Te", "Se", "Mo", "Te", "Se", "Mo", "Te", "Se", "Mo", "Te", "Se", "Mo", "Te", "Se", "Mo", "Te"], "cell": [[10.105481, 0.0, 0.0], [-5.052739, 8.751604, 0.0], [0.0, 0.0, 23.423035]], "positions": [[4.331118, 0.829547, 9.592383], [6.495923, 1.249749, 8.408812], [5.053214, 2.917319, 7.0], [3.611211, 4.584373, 9.593513], [5.774762, 5.001371, 8.406145], [4.330504, 6.667632, 7.003391], [0.73063, 2.084285, 9.578017], [2.888411, 2.50026, 8.407508], [1.444456, 4.167575, 7.005114], [2.876757, 8.339586, 9.585839], [-0.00026, -0.000904, 8.409785], [8.661651, 1.66734, 7.006171], [0.004298, 5.836367, 9.596469], [2.164243, 6.251159, 8.409848], [0.721431, 7.918342, 7.00686], [7.218958, 3.340919, 9.590761], [-0.721592, 3.75256, 8.4095], [-2.165354, 5.417587, 7.004422], [-3.613623, 7.074153, 9.587745], [-1.442759, 7.500977, 8.411189], [2.165583, 0.416292, 7.006313], [-1.37747, 5.030825, 12.91425], [-3.058378, 6.005334, 14.543713], [-1.374562, 5.032769, 16.4204], [1.990362, 5.032796, 12.913879], [0.308371, 6.004342, 14.543119], [1.993958, 5.032395, 16.420243], [5.365281, 5.032503, 12.912492], [3.679115, 6.001337, 14.544526], [5.36316, 5.031789, 16.419491], [0.303486, 2.115305, 12.934851], [-1.378734, 3.088116, 14.548222], [0.309857, 2.115532, 16.423035], [3.675315, 2.119015, 12.916117], [1.993809, 3.089527, 14.546704], [3.679071, 2.115486, 16.420305], [7.045918, 2.106899, 12.919272], [5.362513, 3.087477, 14.542747], [7.046188, 2.11437, 16.420771], [-3.053793, 7.956634, 12.922923], [0.311752, 0.169366, 14.551481], [-3.057081, 7.94914, 16.421579], [0.311155, 7.947792, 12.911564], [3.681568, 0.172512, 14.545142], [0.310248, 7.948838, 16.420192], [3.685771, 7.945368, 12.926289], [7.047156, 0.166777, 14.54575], [3.67852, 7.948146, 16.42195]]}}, "run_times": ["r²SCAN+rVV10 relaxation of a free sheet in VASP, on 8×8 k-points (3 atoms): 341 s on 16 vCPUs (Intel Xeon).", "r²SCAN and HSE06 bands of a free sheet in VASP, on 12×12 k-points (3 atoms): 122 s on 16 vCPUs (AMD EPYC).", "r²SCAN bands of a free sheet with spin–orbit coupling in VASP, on 24×24 k-points (3 atoms): 206 s on 16 vCPUs (Intel Xeon).", "r²SCAN+rVV10 relaxation of a free sheet in VASP, on 9×9 k-points (3 atoms): 276 s on 16 vCPUs (Intel Xeon).", "r²SCAN and HSE06 bands of a free sheet in VASP, on 18×18 k-points (3 atoms): 312 s on 16 vCPUs (Intel Xeon).", "r²SCAN bands of a free sheet with spin–orbit coupling in VASP, on 36×36 k-points (3 atoms): 416 s on 16 vCPUs (Intel Xeon).", "r²SCAN+rVV10 search for the stack's spacing in VASP, on 2×2 k-points (48 atoms): 464 s on 16 vCPUs (AMD EPYC).", "r²SCAN+rVV10 relaxation of the stack in VASP, on 2×2 k-points (48 atoms): 1,181 s on 16 vCPUs (AMD EPYC).", "r²SCAN+rVV10 energy and dipole of the stack in VASP, on 2×2 k-points (48 atoms): 598 s on 16 vCPUs (Intel Xeon).", "r²SCAN+rVV10 energy and dipole of the stack's lower sheet in VASP, on 2×2 k-points (21 atoms): 185 s on 16 vCPUs (AMD EPYC).", "r²SCAN+rVV10 energy and dipole of the stack's upper sheet in VASP, on 2×2 k-points (27 atoms): 409 s on 16 vCPUs (AMD EPYC)."]}